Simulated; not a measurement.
{"formula": "LaB3O6", "space_group": "C2/c", "property": "band gap under pressure", "method": {"name": "r²SCAN, from cells of slightly less and more volume with the shape and atoms relaxed, at 0 K", "program": "dft", "known_error": "In our tests of r²SCAN on nine mostly stiff crystals without moments, the gap's dE/d ln V was on average 1.0 eV from the measured one and its dE/dP 7 meV per GPa, though a soft crystal's error per GPa can be many times that."}, "notes": ["The remaining notes are on the crystal's structure and ground state.", "The gap in r²SCAN is typically 20 to 30% too narrow, by our tests."], "caution": "Some of these results are doubtful; see the notes after them.", "values": {"gap_slope_with_pressure_meV_per_GPa": 63.6, "gap_slope_with_log_volume_eV": -7.55, "least_direct_gap_slope_with_log_volume_eV": null, "hydrostatic_bulk_modulus_GPa": 119}, "structure": {"cell": {"a": 9.943, "b": 8.177, "c": 6.515, "beta": 127.09}, "sites": [["La", "4e", 0, 0.1994, 0.25], ["B", "4e", 0, 0.7784, 0.25], ["B", "8f", 0.2264, 0.4304, 0.08], ["O", "8f", 0.1029, 0.3123, 0.9893], ["O", "8f", 0.1062, 0.1142, 0.7163], ["O", "8f", 0.2012, 0.4162, 0.4957]], "relaxed_in": "r²SCAN", "starting_structure": "a measured one from the Crystallography Open Database"}, "ground_state": {"method": "r²SCAN", "program": "dft", "energy_above_hull_meV_per_atom": 7, "band_gap_eV": 5.43, "magnetic_order": "none"}, "notes_on_the_results": {"notes": ["With 2% less and more volume (steps of 0.02 in ln V), and the shape and atoms relaxed, the pressure changes by +2.51 and −2.24 GPa, which is a bulk modulus of 119 GPa. Each 1% of volume changes a by 0.47%, b by 0.26% and c by 0.55%, and the angles too.", "The r²SCAN gap changes by +148 meV when squeezed and by −154 meV when stretched, so dE/d ln V is −7.55 eV and dE/dP is 63.6 meV per GPa.", "The least direct gap changes by +118 meV when squeezed and by −145 meV when stretched. Those make no single slope. The squeezed side alone gives a dE/d ln V of −5.88 eV and the stretched side −7.27, and neither counts as a result."]}, "run_times": {"this_property": ["r²SCAN relaxation in a fixed cell, 7 runs (20 atoms, 192 k-points): from 10 s (3 steps) to 27 s (5 steps) on 16 vCPUs (AMD EPYC), summing to 1.9 min.", "r²SCAN single point with band energies, 3 runs (20 atoms, 48 k-points): from 7 s (bands at 60 k-points) to 8 s (bands at 61 k-points) on 16 vCPUs (AMD EPYC), summing to 22 s.", "Together these used 36 vCPU-minutes."]}}